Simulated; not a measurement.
{"formula": "Sr4Pt", "space_group": "Cmce", "property": "optical response and colour of a metal", "method": {"name": "r²SCAN+rVV10", "program": "dft", "known_error": "In our tests on 21 metals, its reflectance near 633 nm missed the measured one by 4 percentage points in the median, but by 19 to 28 in copper, TiN and AuAl₂, and in an earlier test by 38 in VN."}, "notes": ["The spectrum is that of independent particles, without local fields or spin–orbit coupling. The free electrons' damping isn't calculated, but taken as 0.1 eV. The transitions between bands are smeared by 0.1 eV, and their lifetimes, which would smooth peaks and dips, are left out.", "A reflectance is a flat surface's at normal incidence, and the colour is that of its mirror reflection in daylight. They and ε are means over polarisations. The film is free-standing and has that mean ε, and the sunlight is AM1.5G. The sphere is far smaller than the wavelength, and a value for a range is a mean over photon energy.", "Local fields would change ε most for light polarised perpendicular to its layers.", "The lowest plasmon is taken as the first energy at which ε₁ rises through zero with an ε₂ under 2, or under 5 if that zero is sharp. The strongest peak of energy loss can lie far higher."], "structure": {"cell": {"a": 8.503, "b": 14.991, "c": 7.077}, "sites": [["Sr", "8e", 0.25, 0.0782, 0.25], ["Sr", "8f", 0, 0.1648, 0.7724], ["Pt", "4a", 0, 0, 0]], "relaxed_in": "r²SCAN+rVV10", "starting_structure": "a calculated one from the Alexandria database"}, "values": {"unscreened_plasma_energy_of_free_electrons_eV": 2.0, "least_unscreened_plasma_energy_over_polarisations_eV": 1.81, "polarisation_of_plasmon_and_onset": "along c", "lowest_plasmon_eV": 5.1, "interband_onset_eV": null, "reflectance_percent": {"450 nm": 53, "550 nm": 63, "633 nm": 63, "650 nm": 64}, "permittivity_at_633_nm": {"ε1": -6.7, "ε2": 7.0}, "interband_ε2": {"0.5 eV": 59, "0.75 eV": 44, "1 eV": 29, "1.25 eV": 20, "1.5 eV": 14, "2 eV": 6.9, "3 eV": 2.2, "5 eV": 2.1}, "plasmonic_quality_−ε1/ε2_at_633_nm": 0.95, "colour_CIELAB": {"L*": 83, "a*": -3, "b*": 9, "C*": 9}, "sunlight_absorbed_by_an_opaque_piece_percent": 38, "daylight_through_a_10_nm_film_percent": 56, "width_of_hyperbolic_range_eV": 0.0, "absorption_of_a_small_sphere_in_water_um2_per_um3": {"400 to 700 nm": 60, "700 to 1350 nm": 7.6}, "mean_interband_ε2_from_800_to_2500_nm": 31}, "ground_state": {"method": "r²SCAN+rVV10", "program": "dft", "energy_above_hull_meV_per_atom": 1, "magnetic_order": "none"}, "notes_on_the_results": {"notes": ["The free electrons' plasma energy is 2.00 eV (1.9 along a, 1.8 along b and 2.2 along c). The plasmon is given for light polarised along c, where the crystal conducts best. That polarisation's ε₁ first rises through zero at 0.40 eV, but with an ε₂ of 62 that is too damped to count as a plasmon. The lowest zero that is sharp, or has little loss, is the plasmon at 5.10 eV. By axis, the lowest plasmons are: 5.24 eV (a zero at 0.29 eV is too damped) along a, 5.46 eV (a zero at 0.35 eV is too damped) along b and 5.10 eV (a zero at 0.40 eV is too damped) along c.", "Up to 8 eV, the mean ε₂ of the transitions between bands has a local peak of 3.2 at 3.8 eV. For light polarised along c, the ε₂ of the transitions between bands is already over 1 at 0.3 eV, the lowest energy that is looked at, so no onset is given. A clear window, in which it stays under 1 just above the plasmon, is looked for only where the plasmon lies under 5 eV.", "At 633 nm, depending on the polarisation, it reflects 59% along a, 65% along b and 64% along c, a contrast of 6 points.", "Between 0.5 and 5 eV, a small sphere of it in water absorbs with its most prominent peak at 2.69 eV, where its cross-section for each volume is 103 μm² per μm³ and ε is −2.9 + 2.0i for the polarisation that absorbs most. The sphere's plasmon needs ε₁ near −3.5 and a small ε₂.", "From 3.15 eV to 3.82 eV, ε₁ is negative for one polarisation and positive for another, and that is the widest of several such stretches. But to count as hyperbolic it has to be larger in size than ε₂ in both, and no such range is 0.05 eV wide. Within that stretch it comes nearest at 3.40 eV, where ε is −0.48 + 2.5i along a, 0.40 + 3.0i along b and −0.67 + 2.9i along c."]}, "run_times": {"this_property": ["r²SCAN+rVV10 single point with independent-particle optics (10 atoms, 150 k-points, 227 bands, k·p interpolation between the k-points): 55 s on 16 vCPUs (AMD EPYC)."]}}